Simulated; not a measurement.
{"formula": "InGaCr2O6", "space_group": "R3", "property": "piezoelectric response", "method": {"name": "r²SCAN+U (U = 1 eV on Cr), from the Berry phases and stresses of strained cells, the Born charges and the vibrations at Γ, at 0 K, with those charges from Berry phases, and with the electronic permittivity in HSE06, in its magnetic order", "program": "dft", "known_error": "In our tests of r²SCAN on three crystals like wurtzite, d₃₃ was 2 to 20% from the measured one, and a soft crystal's coefficients, or those whose electrons' and atoms' parts largely cancel, can be much further off; none of those tests was on a magnet."}, "notes": ["Perturbation theory here doesn't take r²SCAN with spin, so the electronic permittivity, on which k² and g rest in part, is HSE06's. In our tests HSE06's electronic permittivity was 5% below the measured one in MnO, and 7 to 25% below PBEsol+U's in four oxides.", "The coefficients are the independent ones of one domain, in Voigt's notation, with x along a and y in the plane of a and b. e is for a held strain, and d for a free crystal. Both change sign in the inverted crystal.", "The remaining notes are on the crystal's structure and ground state.", "In our tests on oxides, the gap in r²SCAN with a U missed measured ones by 0.5 eV on average, and was about as often too wide as too narrow.", "r²SCAN+U can choose the wrong magnetic order, or give one to a crystal that really has none."], "values": {"largest_longitudinal_e_C_per_m2": 0.78, "largest_longitudinal_d_pC_per_N": 4.0, "largest_shear_d_pC_per_N": 5.7, "size_of_hydrostatic_d_pC_per_N": 1.1, "largest_longitudinal_g_mV_m_per_N": 31.4, "largest_thickness_coupling_k2_percent": 1.6, "largest_shear_thickness_coupling_k2_percent": 2.7, "largest_clamped_film_e31f_C_per_m2": 0.65, "largest_harvesting_figure_GPa": 4.1, "e_C_per_m2": {"e11": -0.33, "e14": -0.03, "e15": 0.28, "e22": 0.27, "e31": 0.22, "e33": -0.78}, "d_pC_per_N": {"d11": -1.5, "d14": -0.1, "d15": 2.3, "d22": 1.3, "d31": 1.5, "d33": -4.0}, "elastic_constants_GPa": {"C11": 373, "C12": 171, "C13": 145, "C33": 302, "C44": 110, "C14": -1.9, "C15": -8.3}}, "structure": {"cell": {"a": 5.128, "c": 13.698}, "sites": [["In", "3a", 0, 0, 0], ["Ga", "3a", 0, 0, 0.4921], ["Cr", "3a", 0, 0, 0.2863], ["Cr", "3a", 0, 0, 0.7895], ["O", "9b", 0.0066, 0.3151, 0.8813], ["O", "9b", 0.0314, 0.7266, 0.3865]], "relaxed_in": "r²SCAN+U (U = 1 eV on Cr)", "starting_structure": "a calculated one from the Alexandria database"}, "ground_state": {"method": "r²SCAN+U", "program": "dft", "energy_above_hull_meV_per_atom": 45, "magnetic_order": "ferromagnetic"}, "notes_on_the_results": {"notes": ["The longitudinal e is largest in size along c, at −0.78 C/m². Of that, 0.00 comes from the electrons with the atoms held, and −0.78 from the atoms' shifts, to which the vibration at 221 cm⁻¹ (48% Ga, 29% Cr and 16% O, by kinetic energy) gives −0.83.", "A plate's most nearly longitudinal thickness vibration has a coupling k² of up to 1.6%, with the plate's normal along c. Along it, the static permittivity with the cell held is 13.9, and the stiffness against stretching is 302 GPa. A shear thickness vibration's k² is up to 2.7%, with the normal along (x, y, z) = (0.24, 0.52, 0.82). Its motion is along (x, y, z) = (0.26, 0.71, −0.65), with an e of 0.56 C/m² in size and a stiffness at zero field of 97.7 GPa. The static permittivity along that normal is 12.9.", "In a film that its substrate holds in the plane, the transverse coefficient e₃₁,f, which is the charge on its faces for a stretch in the plane, is up to 0.65 C/m² in size, with the film's normal along (x, y, z) = (−0.88, 0.00, 0.48). With that normal, e₃₁,f is −0.65 C/m² for a stretch along (x, y, z) = (0.42, −0.46, 0.78), against −0.31 for one across that. Of the −0.65, −0.02 comes from the electrons with the atoms held, and −0.63 from the atoms' shifts. The harvesting figure e₃₁,f²/ε is up to 4.1 GPa, with the normal along (x, y, z) = (−0.88, 0.00, 0.47), where the film's relative permittivity is 11.6.", "In size, the largest longitudinal d is 4.0 pC/N, along c. The largest voltage coefficient g of a plate with electrodes on its faces, which is d over the free crystal's permittivity, both along its normal, is 31.4 mV m/N, along c. The largest shear coefficient of any cut is 5.7 pC/N in size, with the field along (x, y, z) = (0.16, 0.56, 0.81), and the shear in a plane that contains the field. The hydrostatic coefficient, which is the polarisation that an equal pressure on all sides gives, is 1.1 pC/N in size. For a field along the polar axis, in whichever sense gives the larger result, the least of the three principal strain coefficients is −1.5 pC/N.", "For comparison, the crystal was relaxed again and calculated wholly in PBEsol, with a U of 2.8 eV on Cr. Its volume there is 0.2% smaller. Its gap on the k-mesh is then 2.25 eV. That gives a largest longitudinal e of 0.82 C/m² and d of 4.4 pC/N. That relaxation, and any run in PBEsol with phonons or Berry phases, count in this record's times, but not in its values."]}, "run_times": {"this_property": ["r²SCAN+U finite-difference Γ-point phonons with their ground state (10 atoms, 162 k-points, spin-polarised): 2.2 min on 16 vCPUs (Intel Xeon).", "r²SCAN+U single point with Berry-phase polarisation, 6 runs (10 atoms, spin-polarised): from 20 s (6×6×6 k-mesh) to 46 s (5×5×5 k-mesh) on 4 vCPUs (Intel Xeon), summing to 3.5 min.", "r²SCAN+U single point with Berry-phase polarisation, 20 runs (10 atoms, 6×6×6 k-mesh, spin-polarised): 7 to 25 s each on 16 vCPUs, summing to 5.1 min.", "HSE06 single point (10 atoms, 50 k-points, spin-polarised): 28 s on 16 vCPUs (Intel Xeon).", "HSE06 DFPT permittivity and Born charges with their ground state (10 atoms, 50 k-points, further k-points of its own for the field's response, spin-polarised): 3.0 min on 16 vCPUs (Intel Xeon).", "PBEsol+U single point, 2 runs (10 atoms, spin-polarised): 9 s (98 k-points) and 29 s (432 k-points) on 4 vCPUs (Intel Xeon).", "PBEsol+U relaxation (10 atoms, 98 k-points, spin-polarised, 5 steps): 16 s on 4 vCPUs (Intel Xeon).", "PBEsol+U single point with band energies (10 atoms, 432 k-points, bands at 90 k-points, spin-polarised): 6 s on 16 vCPUs (AMD EPYC).", "PBEsol+U single point with band energies (10 atoms, 432 k-points, bands at 10 k-points, spin-polarised): 26 s on 4 vCPUs (Intel Xeon).", "PBEsol+U DFPT Γ-point phonons, permittivity and Born charges with their ground state (10 atoms, 162 k-points, further k-points of its own for the field's response, spin-polarised): 22 s on 16 vCPUs (AMD EPYC).", "PBEsol+U single point with Berry-phase polarisation, 5 runs (10 atoms, 5×5×5 k-mesh, spin-polarised): 12 to 25 s each on 4 vCPUs (Intel Xeon), summing to 1.9 min.", "Together these used 3.4 vCPU-hours."]}}